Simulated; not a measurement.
{"formula": "Rb2PtTe2", "space_group": "Immm", "property": "spin–orbit splittings at the band edges", "method": {"name": "r²SCAN with spin–orbit coupling", "program": "dft", "known_error": "In our tests on 11 semiconductors with no atom heavier than tellurium, r²SCAN's split-off energies were typically 5% under the measured ones (in Carrier and Wei, arXiv:cond-mat/0403409), while its gaps are usually too narrow, and its spin splittings have had only one test against measurement (Sakano et al., arXiv:1205.3005)."}, "notes": ["The bands, and so the gap, were made self-consistent with spin–orbit coupling, with no atom moved.", "The crystal has an inversion, which with time reversal keeps every level twofold, so no band's spins are split.", "Coordinates of k are in the reciprocal axes of the conventional cell.", "The remaining notes are on the crystal's structure and ground state.", "Without spin–orbit coupling, a narrow gap in r²SCAN+rVV10 of a compound of Sb, Te, Hg or Tl can be too wide as well as too narrow."], "values": {"r²SCAN_gap_without_the_coupling_eV": 1.18, "r²SCAN_gap_with_the_coupling_eV": 1.14, "valence_top_at": "near k = (0, 0, 0.42)", "conduction_bottom_at": "near k = (0.26, 0.5, 0)", "valence_spin_splitting_meV": 0, "valence_spin_splitting_coefficient_α_eV_Å": 0, "conduction_spin_splitting_meV": 0, "conduction_spin_splitting_coefficient_α_eV_Å": 0}, "structure": {"cell": {"a": 3.998, "b": 8.076, "c": 10.631}, "sites": [["Rb", "4i", 0, 0, 0.2976], ["Pt", "2b", 0, 0.5, 0.5], ["Te", "4g", 0, 0.216, 0]], "relaxed_in": "r²SCAN+rVV10", "starting_structure": "a calculated one from the Materials Project"}, "ground_state": {"method": "r²SCAN+rVV10", "program": "dft", "energy_above_hull_meV_per_atom": 0, "magnetic_order": "none"}, "notes_on_the_results": {"notes": ["Without the coupling, neither edge is a threefold level that lies clear of the other bands, so no split-off energy is given."]}, "run_times": {"this_property": ["r²SCAN single point, 2 runs (5 atoms): 5 s (288 k-points) and 9 s (72 k-points) on 4 vCPUs.", "r²SCAN single point with band energies, 3 runs (5 atoms, 72 k-points): from 6 s (bands at 77 k-points) to 13 s (bands at 45 k-points) on 4 vCPUs, summing to 25 s.", "r²SCAN+SOC single point with band energies (5 atoms, 72 k-points, with a search for the band edges over many further k-points): 8 s on 16 vCPUs (AMD EPYC).", "Together these used 4.7 vCPU-minutes."]}}